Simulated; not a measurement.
{"formula": "Nb2RhSe6", "space_group": "C2/m", "property": "Bader charges", "method": {"name": "r²SCAN+rVV10, with Bader's analysis of the density", "program": "our DFT code", "known_error": "In our tests on over 100 crystals, our DFT code's and VASP's mean charges of an element differed by 0.01 e in the median, and by about 0.3 e at most, in perchlorates, where our DFT code's match a calculation with all the electrons."}, "notes": ["Sites are numbered by element in the order of the structure's list, and are given only where an element's atoms differ by 0.05 e or more.", "A Bader charge is not an oxidation state: in a salt it's usually smaller, and in an alloy it also counts how the atoms share the space.", "Our own script averages the atoms' charges, and gives any maximum of the density on a bond between two like atoms of a non-metal or metalloid to those atoms.", "Electrons between the atoms, as in an electride, count as an atom's unless the density has a maximum there."], "values": {"mean_charges_e": {"Rh": 0.11, "Nb": 1.64, "Se": -0.57}, "charges_of_unlike_sites_e": {"Se1": -0.52, "Se2": -0.54, "Se3": -0.64}, "mean_basin_volumes_Å3": {"Rh": 18.2, "Nb": 12.8, "Se": 25.5}}, "structure": {"cell": {"a": 12.699, "b": 3.324, "c": 10.468, "beta": 117.01}, "sites": [["Rh", "2a", 0, 0, 0], ["Nb", "4i", 0.3228, 0, 0.7129], ["Se", "4i", 0.0035, 0, 0.2348], ["Se", "4i", 0.2145, 0, 0.1218], ["Se", "4i", 0.3393, 0, 0.4604]], "relaxed_in": "r²SCAN+rVV10", "starting_structure": "a calculated one from the Alexandria database"}, "ground_state": {"method": "r²SCAN+rVV10", "program": "our DFT code", "energy_above_hull_meV_per_atom": 75, "magnetic_order": "none"}, "run_times": {"this_property": ["Our DFT code, r²SCAN+rVV10 single point with Bader charges (9 atoms, 432 k-points): 18 s on 16 vCPUs (AMD EPYC)."]}}